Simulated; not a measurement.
{"step": "CH3CH(CH2)NCHCHNCH(CH3)CH3* → CH3CH(CH3)NCHCHNC(CH2)CH3* + H*", "face": "NiAl(100)", "about": "Part of a network of reactions for the thermal atomic layer deposition of NiAl on itself. The slab was cut from the crystal at rev-vdW-DF2's lattice (a = 2.881 Å), and is 8.6 Å thick, with its lowest 57% of atoms held and Al outermost. In rev-vdW-DF2 its surface energy is 26% above that of the lowest face that was tried, (110), at chemical potentials midway between those of the film's equilibria with its two neighbouring solids. In rev-vdW-DF2's tests of this slab with Cl, CO and an adatom, a finer k-mesh than the energies' moved an energy of adsorption by up to 0.02 eV (1.4%), a wider cell (where the site was the same) by 0.007 eV (0.4%), and more held layers by 0.03 eV (1.9%), where the percentages are of those energies' mean size.", "method": "Plane-wave PAW DFT in our DFT code. rev-vdW-DF2 made the structures and vibrations, from starts that learned potentials proposed, and r²SCAN+rVV10, optB88-vdW and RPBE are single points on those structures. optB88-vdW is close kin to rev-vdW-DF2, so their agreement shows little, and RPBE has no dispersion, so it binds large fragments too weakly. A star marks what is adsorbed. Each fragment is alone in its cell on a clean face, where a film that grows is crowded and rough. Energies are electronic, with no zero-point energy unless they say so. The slab is Al72Ni54, with its lowest 72 atoms held, in a cell of 1.49 nm² by 27.5 Å, with a dipole correction. Its k-mesh is 2×2 shifted for structures and 3×3 shifted for energies, which are extrapolated from a Gaussian smearing of 0.2 eV. Each energy had a search for lower electronic states. rev-vdW-DF2's also tested for a magnet, and the other methods have spin only where it found one. Wavenumbers are with the slab held still, so by the reduced mass the stretch of a bond to one of its atoms is too low, by up to about half where that atom is much the lighter. Reactants and products are each at their lowest found, and apart, from runs that aren't among those timed here. Atoms count as bonded within 1.22 times the sum of their covalent radii plus 0.1 Å, and hollows of different stacking aren't told apart.", "search": "The learned potential PET-MAD began 18 scans and 40 guesses with the bonds half made, and refined the lowest, which it also tried at 24 other places. Another learned potential climbed from 32 copies of the lowest tops. DFT tried 2 of the lowest paths, and a lower one may exist. Moves between sites and conformers are taken to be faster than the step. One calculator jumped between all these structures, which is the likely cause of any warning on its trajectory's energy.", "known_errors": ["Against 15 barriers of small molecules on Ru, Rh, Ir and NiAl, derived from measurements (three are those of functionals that match molecular beams, one of them RPBE), the mean absolute error was 0.41 eV (46% of the mean size) in rev-vdW-DF2, 0.50 (55%) in r²SCAN+rVV10, 0.35 (39%) in optB88-vdW and 0.16 (18%) in RPBE. On average rev-vdW-DF2 put the 7 from the gas 0.56 eV (77%) too low, the 5 splittings on the surface 0.29 eV (31%) too low and the 3 recombinations 0.28 eV (22%) too high. In rev-vdW-DF2, 29 differences between them of over 0.2 eV (0.87 on average) were 58% off, and 86% had the right sign. So rev-vdW-DF2 missed our pass mark (0.2 eV and 25%, with differences under 50% off and 85% right in sign). RPBE met it. Trends between faces are barely tested. No measured case had a halogen, a precursor or a large ligand, or was on Mo or a silicide.", "A random 162 steps were searched again on PET-MAD alone, about three times as hard and from another seed. In rev-vdW-DF2 its top was over 0.1 eV lower (about 14% of a typical barrier) in 24, and that much higher in 11. Only 10 of the lower ones were converged saddles that lead to the products, and those were at most 0.5 eV lower.", "As a test of the program alone, VASP made r²SCAN+rVV10 single points on the same structures for 1099 steps of smaller fragments without spin. Its barriers differed from our DFT code's by a mean 0.004 eV (0.6% of their mean size), and by at most 0.03."], "outcome": "The top is a saddle that was converged on DFT's forces, with a negative curvature along its mode. DFT relaxations from its two sides gave the structures before and after it. Those could stop at 0.05 eV/Å, so either may be a shelf and no true minimum.", "top_above_the_reactants_eV": {"rev-vdW-DF2": 0.76, "r²SCAN+rVV10": 0.85, "optB88-vdW": 0.77, "RPBE": 0.89, "range": "0.13 eV, 16% of their mean size (0.09 eV without RPBE)"}, "reaction_energy_eV": {"rev-vdW-DF2": 0.02, "r²SCAN+rVV10": 0.08, "optB88-vdW": -0.05, "RPBE": 0.21, "range": "0.26 eV, of values near zero (0.13 eV without RPBE)", "signs": "differ"}, "rates": {"about": "By transition-state theory, at kT/h over the highest in free energy of the top and the two sides, with no tunnelling, diffusion or count of equivalent paths. Where two fragments meet, a constant is per site, and is to be multiplied by both coverages. The adsorbate's atoms vibrate harmonically on a rigid slab, with imaginary modes and those under 50 cm⁻¹ raised to that, which understates the entropy of what is loosely bound.", "°C": [200, 300, 400], "forward": {"rev-vdW-DF2_zero_point_change_to_the_top_eV": -0.2, "rev-vdW-DF2_prefactor_over_the_top_at_300_°C_per_s": "4.9e+12", "log10_rate_constant_per_s": {"rev-vdW-DF2": [6.6, 7.7, 8.5], "r²SCAN+rVV10": [5.7, 7.0, 7.9], "optB88-vdW": [6.5, 7.6, 8.4], "RPBE": [5.2, 6.5, 7.5], "range": [1.4, 1.2, 1.0], "range_without_RPBE": [0.9, 0.7, 0.6]}}, "backward": {"rev-vdW-DF2_zero_point_change_to_the_top_eV": -0.02, "rev-vdW-DF2_prefactor_over_the_top_at_300_°C_per_s": "7.7e+12", "log10_rate_constant_per_s": {"rev-vdW-DF2": [5.1, 6.5, 7.4], "r²SCAN+rVV10": [4.9, 6.3, 7.3], "optB88-vdW": [4.3, 5.8, 6.9], "RPBE": [5.8, 7.0, 7.9], "range": [1.5, 1.2, 1.0], "range_without_RPBE": [0.8, 0.7, 0.5]}}}, "in_rev-vdW-DF2": {"apart": {"CH3CH(CH2)NCHCHNCH(CH3)CH3*": "C to 1 Al (×2); N to 1 Al; N to 2 Al", "CH3CH(CH3)NCHCHNC(CH2)CH3*": "C to 1 Al (×2); N to 2 Al (×2)", "H*": "H to 1 Al"}, "along_the_path": {"before": {"eV_against_the_top_on_the_structures_mesh": -0.06, "parting_C4–H5_Å": 1.17, "bonded": "C to 1 Al (×3); N to 1 Al (×2)"}, "top": {"eV_against_the_top_on_the_structures_mesh": 0.0, "parting_C4–H5_Å": 1.44, "bonded": "C to 1 Al (×3); H to 1 Al; N to 1 Al (×2)"}, "after": {"eV_against_the_top_on_the_structures_mesh": -0.47, "parting_C4–H5_Å": 2.72, "bonded": "C to 1 Al (×3); H to 1 Al; N to 1 Al (×2)"}}, "at_the_top": {"bonds_to_the_slab_Å": {"C1–Al(s)": [2.02], "H5–Al(s)": [1.8], "N10–Al(s)": [1.96], "C11–Al(s)": [2.06], "C13–Al(s)": [2.08], "N15–Al(s)": [1.84]}, "own_bonds_Å": {"C1–C4": 1.51, "C4–C6": 1.53, "C4–N10": 1.37, "N10–C11": 1.47, "C11–C13": 1.56, "C13–N15": 1.46, "N15–C16": 1.47, "C16–C18": 1.53, "C16–C22": 1.52}, "bader_charge_e": -3.47, "bader_charges_e": {"C1": -0.62, "C4": 0.44, "C6": 0.03, "N10": -1.32, "C11": -0.26, "C13": -0.25, "N15": -1.36, "C16": 0.37, "C18": 0.02, "C22": 0.0}, "work_function_eV": {"clean": 4.24, "with_it": 3.9}, "largest_move_of_a_slab_atom_Å": 0.13, "wavenumbers_cm-1": "612i 50 63 118 122 146 158 176 191 223 252 280 293 297 324 352 391 439 476 483 509 552 560 600 647 694 799 830 882 897 899 920 930 941 956 975 997 1020 1058 1071 1094 1110 1137 1155 1169 1238 1261 1266 1299 1311 1335 1350 1355 1368 1390 1421 1424 1433 1438 1442 1450 2798 2867 2889 2917 2937 2939 2968 2981 2994 3001 3006 3014 3026 3038", "structure_Å": "C1 0.00 0.00 2.04; H2 0.57 -0.76 2.60; H3 0.35 0.99 2.38; C4 -1.47 -0.14 2.32; H5 -1.77 -1.34 1.58; C6 -1.82 -0.71 3.69; H7 -1.62 0.06 4.46; H8 -2.87 -1.04 3.79; H9 -1.18 -1.58 3.89; N10 -2.26 0.84 1.76; C11 -3.71 0.61 1.80; H12 -4.00 -0.06 2.62; C13 -4.62 1.88 1.81; H14 -5.28 1.83 2.70; N15 -3.92 3.16 1.81; C16 -3.76 3.77 3.13; H17 -4.78 3.86 3.57; C18 -2.94 2.90 4.10; H19 -3.37 1.90 4.21; H20 -1.91 2.79 3.73; H21 -2.91 3.37 5.09; C22 -3.17 5.17 3.06; H23 -3.09 5.61 4.06; H24 -2.14 5.13 2.64; H25 -3.78 5.83 2.43; Al(s) 0.34 -0.21 0.06; Al(s) -1.77 -2.22 0.01; Al(s) -1.78 1.73 0.09; Al(s) -3.82 -0.28 -0.05; Al(s) -5.76 1.79 0.07; Al(s) -3.76 3.82 0.09"}}, "notes": ["Whatever has over nine atoms other than H is in a wider cell than the rest. Each energy is taken against its own cell's clean slab."], "run_times": ["a search for a fragment's poses with the learned potential PET-MAD (151 atoms): 1,267 s on 16 vCPUs (AMD EPYC).", "a search for a step's saddles with the learned potential PET-MAD (151 atoms): 1,017 s on 16 vCPUs (AMD EPYC).", "rev-vdW-DF2 search for a saddle and its ends in our DFT code, with the learned potential PET-MAD choosing the steps (151 atoms): 1,009 s on 16 vCPUs (AMD EPYC).", "rev-vdW-DF2 relaxation of a slab in our DFT code (126 atoms): 69 s on 16 vCPUs (Intel Xeon).", "rev-vdW-DF2 single point on a slab in our DFT code, with a search for lower electronic states, 3 runs (126 to 151 atoms): 41 to 1,052 s each on 16 vCPUs (AMD EPYC, Intel Xeon).", "r²SCAN+rVV10 single point on a slab in our DFT code, with a search for lower electronic states, 2 runs (126 to 151 atoms): 311 to 476 s each on 16 vCPUs (Intel Xeon).", "optB88-vdW single point on a slab in our DFT code, with a search for lower electronic states, 2 runs (126 to 151 atoms): 194 to 259 s each on 16 vCPUs (Intel Xeon).", "RPBE single point on a slab in our DFT code, with a search for lower electronic states, 2 runs (126 to 151 atoms): 73 to 196 s each on 16 vCPUs (AMD EPYC, Intel Xeon).", "searches for saddles and their ends with a learned potential, and not DFT (151 atoms): 17 s on one shared H100.", "rev-vdW-DF2 force constants of an adsorbate by finite differences in our DFT code, 5 runs (151 atoms): 720 to 1,698 s each on 16 vCPUs (AMD EPYC, Intel Xeon)."]}